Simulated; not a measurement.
{"formula": "C22H28Br2N4O2PdS2", "space_group": "P-1", "property": "electric field gradients and quadrupole couplings", "method": {"name": "r²SCAN+rVV10", "program": "dft", "known_error": "In our tests on 74 crystals, 83 quadrupole couplings of various elements lay typically 10% from the measured ones, and within 25% four times in five, though small ones can be far off."}, "notes": ["The gradients are for atoms at rest. Vzz is the tensor's principal value of largest size. A coupling is the size of eQVzz/h, for the isotope's tabulated quadrupole moment Q (Stone, IAEA, INDC(NDS)-0833, 2021). A site's number counts its element's sites in the structure's order.", "Our tests had no ²H, and no ¹⁴N in a molecule. Where water or a CH₃, NH₃ or NH₄ group turns, a measured coupling is an average, and can be far smaller.", "The remaining notes are on the crystal's structure and ground state.", "In a crystal of molecules, the gap in r²SCAN+rVV10 was typically 35 to 45% narrower than by G₀W₀ in our tests."], "caution": "Some of these results are doubtful; see the notes after them.", "structure": {"cell": {"a": 8.309, "b": 8.757, "c": 9.754, "alpha": 104.85, "beta": 111.67, "gamma": 97.53}, "sites": [["N", "2i", 0.0813, 0.2746, 0.6711], ["N", "2i", 0.1278, 0.9586, 0.3781], ["H", "2i", 0.0035, 0.2611, 0.557], ["H", "2i", 0.1517, 0.0512, 0.337], ["H", "2i", 0.1396, 0.5713, 0.6346], ["H", "2i", 0.1562, 0.5569, 0.14], ["H", "2i", 0.2131, 0.4832, 0.868], ["H", "2i", 0.2638, 0.4465, 0.5673], ["H", "2i", 0.2477, 0.759, 0.0272], ["H", "2i", 0.3543, 0.3718, 0.8139], ["H", "2i", 0.3423, 0.577, 0.4108], ["H", "2i", 0.3805, 0.208, 0.4304], ["H", "2i", 0.4177, 0.7386, 0.8719], ["H", "2i", 0.4422, 0.7374, 0.7004], ["H", "2i", 0.4658, 0.0276, 0.8157], ["H", "2i", 0.4564, 0.3862, 0.1928], ["Pd", "1a", 0, 0, 0], ["C", "2i", 0.0247, 0.1619, 0.7225], ["C", "2i", 0.2338, 0.4148, 0.7675], ["C", "2i", 0.2376, 0.9693, 0.5289], ["C", "2i", 0.2568, 0.522, 0.6726], ["C", "2i", 0.2786, 0.6532, 0.2087], ["C", "2i", 0.3312, 0.7653, 0.145], ["C", "2i", 0.3838, 0.6641, 0.3613], ["C", "2i", 0.4034, 0.1032, 0.6139], ["C", "2i", 0.425, 0.6605, 0.7682], ["C", "2i", 0.4585, 0.2141, 0.5495], ["C", "2i", 0.4898, 0.8857, 0.2326], ["O", "2i", 0.1999, 0.8717, 0.5897], ["S", "2i", 0.1414, 0.1733, 0.9112], ["Br", "2i", 0.063, 0.2472, 0.2206]], "relaxed_in": "r²SCAN+rVV10", "starting_structure": "a measured one from the Crystallography Open Database"}, "values": {"sites": {"N1": {"Vzz_1e21_V_per_m2": -5.99, "asymmetry": 0.54, "isotope": "14N", "quadrupole_coupling_size_MHz": 2.96, "highest_NQR_line_MHz": 2.62}, "N2": {"Vzz_1e21_V_per_m2": -6.93, "asymmetry": 0.5, "isotope": "14N", "quadrupole_coupling_size_MHz": 3.42, "highest_NQR_line_MHz": 3.0}, "H1": {"Vzz_1e21_V_per_m2": 2.93, "asymmetry": 0.19, "isotope": "2H", "quadrupole_coupling_size_MHz": 0.203, "highest_NQR_line_MHz": 0.161}, "H2": {"Vzz_1e21_V_per_m2": 3.16, "asymmetry": 0.21, "isotope": "2H", "quadrupole_coupling_size_MHz": 0.218, "highest_NQR_line_MHz": 0.176}, "H3": {"Vzz_1e21_V_per_m2": 2.72, "asymmetry": 0.02, "isotope": "2H", "quadrupole_coupling_size_MHz": 0.188, "highest_NQR_line_MHz": 0.142}, "H4": {"Vzz_1e21_V_per_m2": 2.84, "asymmetry": 0.05, "isotope": "2H", "quadrupole_coupling_size_MHz": 0.196, "highest_NQR_line_MHz": 0.149}, "H5": {"Vzz_1e21_V_per_m2": 2.66, "asymmetry": 0.07, "isotope": "2H", "quadrupole_coupling_size_MHz": 0.184, "highest_NQR_line_MHz": 0.141}, "H6": {"Vzz_1e21_V_per_m2": 2.71, "asymmetry": 0.04, "isotope": "2H", "quadrupole_coupling_size_MHz": 0.187, "highest_NQR_line_MHz": 0.142}, "H7": {"Vzz_1e21_V_per_m2": 2.8, "asymmetry": 0.06, "isotope": "2H", "quadrupole_coupling_size_MHz": 0.194, "highest_NQR_line_MHz": 0.148}, "H8": {"Vzz_1e21_V_per_m2": 2.63, "asymmetry": 0.07, "isotope": "2H", "quadrupole_coupling_size_MHz": 0.182, "highest_NQR_line_MHz": 0.14}, "H9": {"Vzz_1e21_V_per_m2": 2.88, "asymmetry": 0.06, "isotope": "2H", "quadrupole_coupling_size_MHz": 0.199, "highest_NQR_line_MHz": 0.152}, "H10": {"Vzz_1e21_V_per_m2": 2.79, "asymmetry": 0.1, "isotope": "2H", "quadrupole_coupling_size_MHz": 0.193, "highest_NQR_line_MHz": 0.149}, "H11": {"Vzz_1e21_V_per_m2": 2.82, "asymmetry": 0.04, "isotope": "2H", "quadrupole_coupling_size_MHz": 0.195, "highest_NQR_line_MHz": 0.148}, "H12": {"Vzz_1e21_V_per_m2": 2.86, "asymmetry": 0.03, "isotope": "2H", "quadrupole_coupling_size_MHz": 0.198, "highest_NQR_line_MHz": 0.15}, "H13": {"Vzz_1e21_V_per_m2": 2.85, "asymmetry": 0.04, "isotope": "2H", "quadrupole_coupling_size_MHz": 0.197, "highest_NQR_line_MHz": 0.15}, "H14": {"Vzz_1e21_V_per_m2": 2.78, "asymmetry": 0.03, "isotope": "2H", "quadrupole_coupling_size_MHz": 0.192, "highest_NQR_line_MHz": 0.146}, "Pd": {"Vzz_1e21_V_per_m2": null}, "C1": {"Vzz_1e21_V_per_m2": 2.09, "asymmetry": 0.83}, "C2": {"Vzz_1e21_V_per_m2": 3.49, "asymmetry": 0.06}, "C3": {"Vzz_1e21_V_per_m2": 3.3, "asymmetry": 0.88}, "C4": {"Vzz_1e21_V_per_m2": 0.79, "asymmetry": 0.75}, "C5": {"Vzz_1e21_V_per_m2": 3.53, "asymmetry": 0.06}, "C6": {"Vzz_1e21_V_per_m2": 3.26, "asymmetry": 0.03}, "C7": {"Vzz_1e21_V_per_m2": 3.06, "asymmetry": 0.07}, "C8": {"Vzz_1e21_V_per_m2": 1.98, "asymmetry": 0.85}, "C9": {"Vzz_1e21_V_per_m2": 0.75, "asymmetry": 0.39}, "C10": {"Vzz_1e21_V_per_m2": 3.11, "asymmetry": 0.13}, "C11": {"Vzz_1e21_V_per_m2": 3.47, "asymmetry": 0.17}, "O": {"Vzz_1e21_V_per_m2": -15.3, "asymmetry": 0.11, "isotope": "17O", "quadrupole_coupling_size_MHz": 9.49, "highest_NQR_line_MHz": 2.84}, "S": {"Vzz_1e21_V_per_m2": 18.4, "asymmetry": 0.3, "isotope": "33S", "quadrupole_coupling_size_MHz": 30.8, "highest_NQR_line_MHz": 15.6}, "Br": {"Vzz_1e21_V_per_m2": 39.7, "asymmetry": 0.31, "Vzz_axis": "towards a neighbouring Pd", "isotope": "79Br", "quadrupole_coupling_size_MHz": 297, "highest_NQR_line_MHz": 151}}}, "ground_state": {"method": "r²SCAN+rVV10", "program": "dft", "energy_above_hull_meV_per_atom": 165, "magnetic_order": "none"}, "notes_on_the_results": {"notes": ["In 10²¹ V/m², Vzz comes out as −10.8 (asymmetry 0.30) at Pd. That isn't given as a value, since it's what is left of large parts that cancel, on which our codes have disagreed.", "By Löwdin's projections, Br's p orbital along the axis of Vzz holds 1.60 electrons, and the two across it 1.93 each on average. These counts move charge from anions to cations, so they compare only between sites with like neighbours, and to about 0.03 electron. In our tests such counts followed large changes of a gradient, but not always those of about 10%.", "Where the asymmetry is near 1, Vzz's sign and axis say little.", "The remaining notes are on the crystal's structure and ground state.", "Its volume ends 7% smaller than in the measured structure from which it began. The calculation leaves out thermal and zero-point expansion."]}, "run_times": {"this_property": ["r²SCAN+rVV10 single point with electric field gradients (61 atoms, 80 k-points): 28 s on 16 vCPUs (AMD EPYC).", "r²SCAN+rVV10 single point (61 atoms, 80 k-points): 27 s on 16 vCPUs (AMD EPYC).", "Together these used 15 vCPU-minutes."]}}